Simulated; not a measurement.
{"formula": "C7H9AuCl2N", "space_group": "C2/m", "property": "Mössbauer parameters", "of": {"nucleus": "197Au"}, "method": {"name": "r²SCAN+rVV10", "program": "dft", "known_error": "Those of linear gold(I) were 11 to 38% too small, and those of square-planar gold(III) up to 1.9 mm/s off, most of all where the measured one is near zero."}, "notes": ["Spin–orbit coupling is left out, which can move the gradients at and beside Au. In our tests it moved some heavy elements' by next to nothing, and Bi's in Bi₂Se₃ by over half.", "The line was fitted to shifts from −1.47 to +2.45 mm/s, so one outside that range may be further off."], "caution": "The crystal's structure or ground state is in some doubt; see the notes after the results.", "structure": {"cell": {"a": 17.562, "b": 6.556, "c": 8.025, "beta": 109.47}, "sites": [["N", "4i", 0.1191, 0, 0.1623], ["H", "4i", 0.0136, 0, 0.3223], ["H", "4i", 0.0945, 0, 0.8279], ["H", "4i", 0.2305, 0, 0.5921], ["H", "4i", 0.3059, 0, 0.1363], ["H", "4i", 0.3425, 0, 0.4667], ["H", "8j", 0.0785, 0.1352, 0.5047], ["H", "8j", 0.1852, 0.1346, 0.8549], ["Au", "2a", 0, 0, 0], ["Au", "2b", 0, 0.5, 0], ["C", "4i", 0.0733, 0, 0.4218], ["C", "4i", 0.138, 0, 0.3405], ["C", "4i", 0.1593, 0, 0.8961], ["C", "4i", 0.1792, 0, 0.0915], ["C", "4i", 0.2179, 0, 0.4507], ["C", "4i", 0.2598, 0, 0.1986], ["C", "4i", 0.2799, 0, 0.3805], ["Cl", "4i", 0.362, 0, 0.8648], ["Cl", "4i", 0.4826, 0, 0.2731]], "relaxed_in": "r²SCAN+rVV10", "starting_structure": "a measured one from the Crystallography Open Database"}, "values": {"sites": {"Au1": {"isomer_shift_mm_per_s": null, "quadrupole_splitting_mm_per_s": -5.8, "Vzz_1e21_V_per_m2": -54.6, "asymmetry": 0.01, "Vzz_axis": "towards a neighbouring N"}, "Au2": {"isomer_shift_mm_per_s": null, "quadrupole_splitting_mm_per_s": -0.28, "Vzz_1e21_V_per_m2": -2.51, "asymmetry": 0.51, "Vzz_axis": "along b"}}}, "ground_state": {"method": "r²SCAN+rVV10", "program": "dft", "energy_above_hull_meV_per_atom": 175, "magnetic_order": "none"}, "notes_on_the_results": {"notes": ["The parameters are for atoms at rest. Velocities are for the γ ray of 77.3 keV. The splitting has the sign of eQVzz, for the ground level's tabulated quadrupole moment Q of +547 mb (Stone, IAEA, INDC(NDS)-0833, 2021). A site's number counts its element's sites in the structure's order.", "At Au1 the isomer shift comes out as +2.59 mm/s.", "At Au2 the isomer shift comes out as +0.51 mm/s.", "By Löwdin's projections in the DFT code, Au1's d orbitals hold 9.58 electrons, and dxy + dx²−y² − (dxz + dyz)/2 − dz² is +0.35, with z along the axis of Vzz; Au2's d orbitals hold 9.23 electrons, and dxy + dx²−y² − (dxz + dyz)/2 − dz² is −0.59, with z along the axis of Vzz. These counts move charge from anions to cations, so they compare only between sites with like neighbours, and to about 0.03 electron. A positive imbalance makes Vzz more positive, but uneven p orbitals, which aren't counted, often outweigh it.", "The isomer shift is against a source in Pt, from the density at the nucleus by a straight line that is fitted to the measured shifts of 12 sites. It misses those by nearly a fifth of their range, so the shift isn't given as a value.", "The remaining notes are on the crystal's structure and ground state.", "Its volume ends 8% smaller than in the measured structure from which it began. The calculation leaves out thermal and zero-point expansion.", "In our tests on crystals of molecules, so narrow a gap in r²SCAN+rVV10 was typically 25 to 40% narrower than HSE06's."]}, "run_times": {"this_property": ["r²SCAN+rVV10 single point with electric field gradients (40 atoms, 100 k-points): 62 s on 4 vCPUs (Intel Xeon).", "r²SCAN+rVV10 single point (40 atoms, 100 k-points): 19 s on 16 vCPUs (AMD EPYC).", "Together these used 9.2 vCPU-minutes."]}}